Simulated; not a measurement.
{"formula": "Tl3Pu2HfSe6", "space_group": "C2/m", "property": "orbital make-up of the electronic states", "method": {"name": "r²SCAN+rVV10, with Löwdin's projections of the states", "program": "our DFT code", "known_error": "In our tests on 61 crystals, our DFT code and VASP agreed within 0.05 eV on a centre and 1 point on a share nine times in ten, but another choice of orbitals often changes a share by 10 to 60% of itself, and typically moves a centre by 0.1 eV, or by 0.3 for an early metal's d and 0.7 for a metal's p."}, "notes": ["Our DFT code projects the states on free atoms' orbitals, made orthogonal by Löwdin's method, and our own script averages over energy, so counts and shares are approximate.", "A shell's centre is the mean energy of the middle 80% of its filled states, over all its element's atoms, and its marks are the means around their 10% and 90% points. Its count includes its share of the bonds, so a formally empty shell has one too.", "In reality the 5f states of Pu are much changed by spin–orbit coupling and by correlation, which are left out, so their figures are only a rough guide.", "Densities of states are of both spins, and are converged to about 5%, except beside narrow peaks and in dips. Those at the Fermi level are averaged over about 0.1 eV, so beside a steep edge they take in its tail.", "The rest of the states lies in shells that aren't named, such as most elements' outer s, or in no orbital, as between the atoms. Most metals' empty p shells aren't projected on, so their neighbours' counts and shares take in part of that weight.", "The d shell of Pu is wide enough to take in part of the neighbours' states, so its weight in the filled states and at the Fermi level can be too high.", "These states are calculated without spin–orbit coupling, which would split Hf 5d, Se 4p and Tl 6p.", "The remaining notes are on the crystal's structure and ground state.", "A partly filled 5f shell has several states in r²SCAN, and a calculation can end in one that is up to 0.1 eV per atom above the lowest, with another gap and another ranking of the magnetic orders. In our tests, r²SCAN's volumes for metals with moments on plutonium ran from 6% too small to 10% too large.", "The ground state's moments on plutonium are the spins alone, without the orbital moments that spin–orbit coupling brings. The real moments on plutonium, and their order, may be quite different, and in many such metals they vanish.", "DFT can miss strong correlation in the 5f bands of plutonium, so the real states at the Fermi level may be quite different.", "r²SCAN+rVV10 can give a metal moments that are too large, or that the real one lacks, and can choose the wrong order."], "caution": "The crystal's structure or ground state is in some doubt; see the notes after the results.", "structure": {"cell": {"a": 7.168, "b": 12.445, "c": 7.993, "beta": 107.4}, "sites": [["Tl", "2a", 0, 0, 0], ["Tl", "4g", 0, 0.3263, 0], ["Pu", "4h", 0, 0.1651, 0.5], ["Hf", "2d", 0, 0.5, 0.5], ["Se", "4i", 0.263, 0, 0.7115], ["Se", "8j", 0.2214, 0.3462, 0.7024]], "relaxed_in": "r²SCAN+rVV10", "starting_structure": "a calculated one from the Alexandria database"}, "values": {"filled_shells": {"Tl 6s": {"electrons_per_atom": 1.9, "centre_eV": -5.99, "lower_mark_eV": -7.5, "upper_mark_eV": -2.6}, "Tl 6p": {"electrons_per_atom": 0.9, "centre_eV": null, "lower_mark_eV": null, "upper_mark_eV": -2.7}, "Pu 6d": {"electrons_per_atom": 1.9, "centre_eV": null, "lower_mark_eV": null, "upper_mark_eV": -2.5}, "Pu 5f": {"electrons_per_atom": 5.5, "centre_eV": -0.91, "lower_mark_eV": -2.1, "upper_mark_eV": -0.4}, "Hf 5d": {"electrons_per_atom": 2.6, "centre_eV": null, "lower_mark_eV": null, "upper_mark_eV": -2.0}, "Se 4p": {"electrons_per_atom": 4.5, "centre_eV": -3.79, "lower_mark_eV": -5.7, "upper_mark_eV": -2.5}}, "states_at_the_fermi_level_per_eV_per_atom": 0.59, "mean_states_per_eV_per_atom_in_ranges_from_the_fermi_level": {"−1.5 to 0 eV": 0.56, "−0.3 to 0 eV": 0.27, "0 to 0.3 eV": 0.48, "0 to 1.5 eV": 0.75}, "shares_at_the_fermi_level_percent": {"Pu 5f": 79, "Hf 5d": 8, "Pu 6d": 6, "Se 4p": 3, "Tl 6p": 2, "the rest": 2}, "states_at_the_fermi_level_per_eV_per_atom_of_its_element": {"Tl 6s": 0.002, "Tl 6p": 0.056, "Pu 6d": 0.2, "Pu 5f": 2.77, "Hf 5d": 0.58, "Se 4p": 0.035}}, "ground_state": {"method": "r²SCAN+rVV10", "program": "our DFT code", "energy_above_hull_meV_per_atom": 31, "magnetic_order": "ferromagnetic", "kind_of_order_is_decided_in_this_method": false}, "notes_on_the_results": {"notes": ["Part of Tl 6p lies far down, among the s bands, which pull its lower mark down to −13.9 eV, and can pull its centre too, which comes out at −5.69 eV, so neither is given as a value.", "Part of Pu 6d lies far down, among the s bands, which pull its lower mark down to −14.0 eV, and can pull its centre too, which comes out at −5.72 eV, so neither is given as a value.", "Part of Hf 5d lies far down, among the s bands, which pull its lower mark down to −10.9 eV, and can pull its centre too, which comes out at −4.40 eV, so neither is given as a value.", "Energies are from the Fermi level, and states are counted down to −12 eV, or −17 for Tl 6s, Tl 6p, Pu 6d, Hf 5d and Se 4p. A shell may have gaps between its marks, so its centre is a mean and needn't be a level. Weight in a distant band can pull a mark far out, and the centre too.", "Within 1.5 eV of the Fermi level the density of states, per eV and atom and averaged over about 0.1 eV, is highest (1.50) at −0.60 eV. It stays above half of that from −0.72 to −0.48 eV. Unaveraged, it is under 0.002, as in a gap or a very light band, from about −0.42 to −0.12 eV.", "The remaining notes are on the crystal's structure and ground state.", "The magnetic order is undecided, since the lowest states are too close to rank with confidence."]}, "run_times": {"this_property": ["Our DFT code, r²SCAN+rVV10 single point with density of states (12 atoms, 180 k-points, 1,089-point k-mesh for the density of states, spin-polarised): 7.1 min on 16 vCPUs (Intel Xeon)."]}}